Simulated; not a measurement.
{"property": "hyperfine couplings of a paramagnetic defect, as ESR and ENDOR would see them", "host": "α-Al₂O₃", "formula": "Al2O3", "defect": "Ca on a site of Al next to Zr on a site of Al", "symbol": "Ca_Al–Zr_Al", "charge": 1, "spin_S": "1/2", "method": "Every coupling is calculated by DFT, and not measured, in the plane-wave PAW program VASP 6.6.1 (a patched build), with the tensors as in Szász, Hornos, Marsman and Gali (Phys. Rev. B 88, 075202). Each is under its method's name: the screened hybrid HSE06; DD-PBE0, an unscreened hybrid with a share of 1/ε∞ = 0.322 of exact exchange (with ε∞ from r²SCAN in our DFT code); the meta-GGA r²SCAN; or the GGA PBEsol. With less exact exchange a trapped carrier tends to spread further. The cell has 190 sites, on r²SCAN's lattice from our DFT code, with the Γ point alone, a cutoff of 400 eV and the PAW files Al_GW, Ca_sv_GW, O and Zr_sv_GW. The starting structure and the spin came from an earlier search over sites, shapes and spins, in r²SCAN and HSE06 in our DFT code. HSE06 relaxed it at that spin, aiming at forces under 0.05 eV/Å. Each method was then made self-consistent at that one structure and spin, from HSE06's orbitals. The contact term includes VASP's perturbative term for the core's polarisation at O, which VASP finds with a GGA's potential in every method. It leaves out the frozen core's polarisation at Al, Ca and Zr. The calculation is scalar-relativistic, with no spin–orbit coupling, and so has no g shift and no orbital term. It has no vibrations either. Nuclear spins, moments and abundances are from EasySpin's table, after Stone (IAEA INDC(NDS)-0658 and 0650).", "lab_check": "For nuclei other than transition-metal guests' own, the method passed its check against 73 measured couplings of 45 centres: HSE06's median error in a coupling's size was 7%, with 65 within 30%. DD-PBE0's was 7%, r²SCAN's 10% and PBEsol's 19%. HSE06's median error in 16 measured quadrupole couplings' sizes was 8%, and 58 of 71 centres had the point group of their source's model. Signs weren't checked, and many of the measured values were read from abstracts or from others' tables. Another 8 measured centres have no finished calculation.", "known_error": "In tests in HSE06 on a few centres, the largest coupling of the atom with the most spin changed by up to 7% in a cell twice as large (5 centres, in SiC, AlN, Si₃N₄ and HfO₂), by up to 3% with a higher cutoff and finer grids (9 centres), and by under 1% when relaxed further (10). In the first two of those tests, weaker couplings changed by up to 11% and 6%. All of those were at the Γ point. For five more centres in smaller cells of InGaZnO₄, In₂O₃ and ZnO, three of them at a mean-value point, the higher cutoff and finer grids changed none by over 4%. In narrower gaps the spin reaches further, and the errors are larger: for Se⁺ in Si, in PBEsol, 512 sites on a mesh changed the nearest Si's coupling by about 20%, and a weaker one by over a factor of two. Each PAW file was tested on a few small radicals or free ions, against all-electron X2C in PySCF in the same functional, with the coupling's operator by our own code. Each isotope below has VASP's error in a for the worst test with s-like spin, and for the worst with pure p or d spin, whose a comes from polarisation alone, where there was such a test. Those errors are percentages of the all-electron HSE06 value, and a positive one lies on the side away from zero. With p or d spin, much of r²SCAN's and PBEsol's difference from HSE06 in a is this error in the core's treatment, so b and the atoms' spins compare the functionals more fairly. The field gradients weren't tested in that way. Quadrupole couplings of B, Zn, Ga, Ge and In may be somewhat off. Searching 61 defects again, with three times the random moves, found a lower state at 7 of their 183 stable charges (4%).", "definitions": "Couplings are for H = S·A·I, with the state's whole spin S, and include the sign of the isotope's magnetic moment. The isotropic part a is the contact term. The axial part b is half of the dipolar principal value of largest size, so an axial tensor has a + 2b along its axis and a − b across it. At g = 2, 28.0 MHz splits a line by 1 mT. Vzz is the electric field gradient's principal value of largest size, and η is |Vxx − Vyy|/|Vzz|. In the methods other than HSE06, b and Vzz are from the principal values whose axes lie nearest to HSE06's. An atom's spin is the net spin, in electrons, of all the space that is nearer to it than to any other atom, so a vacancy's is shared among its neighbours. The parts by angular momentum are those within its PAW sphere, which misses much of a diffuse orbital and can take in some of a neighbour's. Places are in Å from the defect's middle. They and the axes are in the Cartesian frame of the primitive cell below. A small v is a vacancy.", "notes": ["The quadrupole coupling of Al may be somewhat too small, through its PAW file.", "A small a of Zr is rough, and wasn't used in finding the point group. The couplings were calculated with VASP's fine grid doubled. "], "structure_in_HSE06": {"in_words": "One Ca lies 0.41 Å from a 6-fold site of Al, with 6 O at 2.06 to 2.40 Å. One Zr lies on a 6-fold site of Al, with 6 O at 2.01 to 2.09 Å. Those two atoms are 3.06 Å apart.", "atoms_as_element_x_y_z_spin": ["Ca -0.03 0.04 -1.53 0.02", "Zr 0.03 -0.04 1.53 0.00", "O 1.83 -0.14 2.41 0.00", "O -0.98 -1.54 2.41 0.00", "O -0.78 1.58 2.41 0.00", "O 1.98 0.09 -2.01 0.00", "O -0.84 -1.79 -2.02 0.00", "O 0.83 -1.40 0.19 0.00", "O 0.79 1.37 0.20 0.00", "O -1.60 -0.04 0.21 0.00", "O -1.23 1.73 -2.03 0.43", "O -3.12 2.67 -1.87 0.49"]}, "spin_on_all_atoms_by_element": {"HSE06": {"Al": -0.02, "Ca": 0.02, "O": 1.0, "Zr": 0.0}, "DD-PBE0": {"Al": -0.02, "Ca": 0.01, "O": 1.0, "Zr": 0.0}, "r²SCAN": {"Al": -0.02, "Ca": 0.02, "O": 1.0, "Zr": 0.0}, "PBEsol": {"Al": -0.01, "Ca": 0.02, "O": 0.99, "Zr": 0.0}}, "isotopes": {"⁴³Ca": {"I": "7/2", "γ/2π_MHz/T": -2.869, "Q_barn": -0.0408, "natural_abundance_percent": 0.135, "tests_on_radicals": {"with s-like spin": {"all_electron_a_in_HSE06_MHz": -299, "VASP's_error_percent": {"HSE06": 2, "r²SCAN": 3, "PBEsol": 3}}, "VASP's_error_in_b_in_HSE06_percent": -3}}, "⁹¹Zr": {"I": "5/2", "γ/2π_MHz/T": -3.975, "Q_barn": -0.176, "natural_abundance_percent": 11.22, "tests_on_radicals": {"with pure d spin": {"all_electron_a_in_HSE06_MHz": 241, "VASP's_error_percent": {"HSE06": 16, "r²SCAN": 58}}, "with s-like spin": {"all_electron_a_in_HSE06_MHz": -255, "VASP's_error_percent": {"HSE06": -12, "r²SCAN": -9, "PBEsol": -10}}, "VASP's_error_in_b_in_HSE06_percent": 0}}, "¹⁷O": {"I": "5/2", "γ/2π_MHz/T": -5.774, "Q_barn": -0.0256, "natural_abundance_percent": 0.038, "tests_on_radicals": {"with s-like spin": {"all_electron_a_in_HSE06_MHz": -275, "VASP's_error_percent": {"HSE06": 3, "r²SCAN": 15, "PBEsol": 6}}, "with pure p spin": {"all_electron_a_in_HSE06_MHz": -58.8, "VASP's_error_percent": {"HSE06": 5, "r²SCAN": 69, "PBEsol": 19}}, "VASP's_error_in_b_in_HSE06_percent": 2}}, "²⁷Al": {"I": "5/2", "γ/2π_MHz/T": 11.103, "Q_barn": 0.1466, "natural_abundance_percent": 100.0, "tests_on_radicals": {"with s-like spin": {"all_electron_a_in_HSE06_MHz": 640, "VASP's_error_percent": {"HSE06": -1, "r²SCAN": -5, "PBEsol": 0}}, "with pure p spin": {"all_electron_a_in_HSE06_MHz": -118, "VASP's_error_percent": {"HSE06": 4, "r²SCAN": 11, "PBEsol": -4}}, "VASP's_error_in_b_in_HSE06_percent": 0}}}, "about_the_shells": "No symmetry was imposed on the runs. The approximate point group has those of the crystal's operations that keep the nearby atoms within 0.07 Å (0.2 Å in a flexible network, if its bonds match), and the main spins and their couplings within 15%, in HSE06 or on a mesh if one was run. Spins and tensors are averaged over it, since the supercell and its k-point often have less symmetry than the defect. Where they split like nuclei by more than that, the group found is too low. A shell is the nuclei of one element that lie about as far from the defect's middle and whose principal values match within about 5% of the largest, by symmetry or by chance. Its values are their mean, and its place, neighbours and axis are those of one of them. Only the defect's own atoms, those with the most spin and the most strongly coupled are given, and none that lies nearly as close to the defect's image in the next cell. The values are for one frozen structure, whose spin can be gathered on fewer atoms than ESR finds. A real centre that hops or tunnels between like distortions shows their average, and one on another of the host's sites may differ.", "approximate_point_group": "C1", "shells": [{"nucleus": "⁴³Ca", "count": 1, "role": "the defect's own", "place_Å": "-0.03 0.04 -1.53", "from_the_nearest_atom_with_the_most_spin_Å": 4.08, "neighbours": "6 O at 2.06 to 2.40 Å", "spin_on_each_atom": {"HSE06": 0.015, "DD-PBE0": 0.015, "r²SCAN": 0.016, "PBEsol": 0.017}, "spin_in_its_sphere_in_HSE06": {"s": 0.004, "p": 0.006, "d": 0.009}, "isotropic_a_MHz": {"HSE06": -12.4, "DD-PBE0": -13.0, "r²SCAN": -10.5, "PBEsol": -5.81}, "axial_b_MHz": {"HSE06": -3.56, "DD-PBE0": -3.47, "r²SCAN": -3.77, "PBEsol": -4.08}, "principal_values_in_HSE06_MHz": [-19.5, -8.85, -8.83], "axis_of_b_in_HSE06": "-0.48 0.83 -0.29", "quadrupole_coupling_eQVzz/h_MHz": {"HSE06": -5.86, "DD-PBE0": -5.91, "r²SCAN": -5.8, "PBEsol": -5.57}, "η_in_HSE06": 0.54}, {"nucleus": "⁹¹Zr", "count": 1, "role": "the defect's own", "place_Å": "0.03 -0.04 1.53", "from_the_nearest_atom_with_the_most_spin_Å": 5.37, "neighbours": "6 O at 2.01 to 2.09 Å", "spin_on_each_atom": {"HSE06": 0.0, "DD-PBE0": 0.0, "r²SCAN": 0.0, "PBEsol": 0.0}, "isotropic_a_MHz": {"HSE06": 0.08, "DD-PBE0": 0.1, "r²SCAN": 0.19, "PBEsol": 0.73}, "axial_b_MHz": {"HSE06": -0.06, "DD-PBE0": -0.06, "r²SCAN": -0.06, "PBEsol": -0.06}, "principal_values_in_HSE06_MHz": [0.15, 0.14, -0.05], "axis_of_b_in_HSE06": "0.37 -0.40 0.84", "quadrupole_coupling_eQVzz/h_MHz": {"HSE06": -27.5, "DD-PBE0": -27.6, "r²SCAN": -27.8, "PBEsol": -26.6}, "η_in_HSE06": 0.06}, {"nucleus": "¹⁷O", "count": 1, "role": "the one with the most spin in HSE06", "place_Å": "-3.12 2.67 -1.87", "neighbours": "4 Al at 1.87 to 2.19 Å and 1 O at 2.12 Å", "spin_on_each_atom": {"HSE06": 0.49, "DD-PBE0": 0.506, "r²SCAN": 0.446, "PBEsol": 0.397}, "spin_in_its_sphere_in_HSE06": {"s": 0.011, "p": 0.42}, "isotropic_a_MHz": {"HSE06": -59.6, "DD-PBE0": -66.2, "r²SCAN": -78.4, "PBEsol": -35.4}, "core's_part_of_a_in_HSE06_MHz": 68.1, "axial_b_MHz": {"HSE06": -81.0, "DD-PBE0": -83.8, "r²SCAN": -74.0, "PBEsol": -64.1}, "principal_values_in_HSE06_MHz": [-221, 21.5, 21.3], "axis_of_b_in_HSE06": "0.85 -0.39 -0.35", "quadrupole_coupling_eQVzz/h_MHz": {"HSE06": -8.27, "DD-PBE0": -8.67, "r²SCAN": -7.25, "PBEsol": -6.03}, "η_in_HSE06": 0.38}, {"nucleus": "¹⁷O", "count": 1, "place_Å": "-1.23 1.73 -2.03", "from_the_nearest_atom_with_the_most_spin_Å": 2.12, "neighbours": "3 Al at 1.86 to 1.93 Å, 1 O at 2.12 Å and 1 Ca at 2.13 Å", "spin_on_each_atom": {"HSE06": 0.428, "DD-PBE0": 0.434, "r²SCAN": 0.405, "PBEsol": 0.365}, "spin_in_its_sphere_in_HSE06": {"s": 0.011, "p": 0.37}, "isotropic_a_MHz": {"HSE06": -70.6, "DD-PBE0": -76.6, "r²SCAN": -84.6, "PBEsol": -47.4}, "core's_part_of_a_in_HSE06_MHz": 59.8, "axial_b_MHz": {"HSE06": -71.8, "DD-PBE0": -73.1, "r²SCAN": -67.7, "PBEsol": -59.0}, "principal_values_in_HSE06_MHz": [-214, 1.4, 0.91], "axis_of_b_in_HSE06": "0.76 -0.65 -0.01", "quadrupole_coupling_eQVzz/h_MHz": {"HSE06": -6.6, "DD-PBE0": -6.82, "r²SCAN": -5.87, "PBEsol": -4.83}, "η_in_HSE06": 0.26}, {"nucleus": "²⁷Al", "count": 1, "place_Å": "-2.39 1.31 -3.42", "from_the_nearest_atom_with_the_most_spin_Å": 2.19, "neighbours": "6 O at 1.79 to 2.19 Å", "spin_on_each_atom": {"HSE06": -0.007, "DD-PBE0": -0.008, "r²SCAN": -0.005, "PBEsol": -0.002}, "spin_in_its_sphere_in_HSE06": {"s": -0.003, "p": -0.004, "d": -0.001}, "isotropic_a_MHz": {"HSE06": -22.6, "DD-PBE0": -25.2, "r²SCAN": -17.7, "PBEsol": -13.9}, "axial_b_MHz": {"HSE06": 0.48, "DD-PBE0": 0.56, "r²SCAN": 0.34, "PBEsol": 0.06}, "principal_values_in_HSE06_MHz": [-23.4, -22.8, -21.7], "axis_of_b_in_HSE06": "0.83 0.00 0.55", "quadrupole_coupling_eQVzz/h_MHz": {"HSE06": -6.89, "DD-PBE0": -6.89, "r²SCAN": -6.82, "PBEsol": -6.96}, "η_in_HSE06": 0.81}, {"nucleus": "²⁷Al", "count": 1, "place_Å": "-2.44 1.36 -0.57", "from_the_nearest_atom_with_the_most_spin_Å": 1.97, "neighbours": "6 O at 1.80 to 2.01 Å", "spin_on_each_atom": {"HSE06": -0.007, "DD-PBE0": -0.008, "r²SCAN": -0.007, "PBEsol": -0.005}, "spin_in_its_sphere_in_HSE06": {"s": -0.002, "p": -0.003, "d": -0.002}, "isotropic_a_MHz": {"HSE06": -15.7, "DD-PBE0": -16.9, "r²SCAN": -13.6, "PBEsol": -12.6}, "axial_b_MHz": {"HSE06": -0.57, "DD-PBE0": -0.54, "r²SCAN": -0.53, "PBEsol": -0.57}, "principal_values_in_HSE06_MHz": [-16.8, -15.7, -14.6], "quadrupole_coupling_eQVzz/h_MHz": {"HSE06": 4.77, "DD-PBE0": 4.8, "r²SCAN": 4.65, "PBEsol": 4.76}, "η_in_HSE06": 0.37}, {"nucleus": "²⁷Al", "count": 1, "place_Å": "-2.32 4.17 -1.08", "from_the_nearest_atom_with_the_most_spin_Å": 1.87, "neighbours": "6 O at 1.85 to 1.98 Å", "spin_on_each_atom": {"HSE06": -0.004, "DD-PBE0": -0.005, "r²SCAN": -0.004, "PBEsol": -0.003}, "spin_in_its_sphere_in_HSE06": {"s": -0.001, "p": -0.003, "d": -0.001}, "isotropic_a_MHz": {"HSE06": -11.6, "DD-PBE0": -12.1, "r²SCAN": -11.2, "PBEsol": -9.62}, "axial_b_MHz": {"HSE06": 0.76, "DD-PBE0": 0.75, "r²SCAN": 0.65, "PBEsol": 0.61}, "principal_values_in_HSE06_MHz": [-12.7, -12.0, -10.1], "axis_of_b_in_HSE06": "0.16 0.90 0.41", "quadrupole_coupling_eQVzz/h_MHz": {"HSE06": 1.23, "DD-PBE0": 1.22, "r²SCAN": 1.29, "PBEsol": 1.43}, "η_in_HSE06": 0.94}, {"nucleus": "¹⁷O", "count": 1, "place_Å": "-3.82 4.10 0.21", "from_the_nearest_atom_with_the_most_spin_Å": 2.61, "neighbours": "4 Al at 1.86 to 1.98 Å", "spin_on_each_atom": {"HSE06": 0.022, "DD-PBE0": 0.019, "r²SCAN": 0.035, "PBEsol": 0.043}, "spin_in_its_sphere_in_HSE06": {"s": 0.001, "p": 0.02}, "isotropic_a_MHz": {"HSE06": -3.19, "DD-PBE0": -3.27, "r²SCAN": -5.0, "PBEsol": -2.4}, "core's_part_of_a_in_HSE06_MHz": 3.37, "axial_b_MHz": {"HSE06": -4.31, "DD-PBE0": -3.72, "r²SCAN": -6.19, "PBEsol": -7.16}, "principal_values_in_HSE06_MHz": [-11.8, 1.14, 1.11], "axis_of_b_in_HSE06": "-0.23 0.61 0.75", "quadrupole_coupling_eQVzz/h_MHz": {"HSE06": 2.17, "DD-PBE0": 2.24, "r²SCAN": 1.89, "PBEsol": 1.76}, "η_in_HSE06": 0.54}], "agreement_between_methods": {"about": "Each is against HSE06. The overlap is 1 − Σ|s − s′|/Σ(|s| + |s′|) over all atoms, and is 1 where their spins are the same. The counts and the mean are over the shells above that have a principal value of 5 MHz or more in HSE06, and the mean is of the changes' sizes, in the principal value whose axis lies nearest to that of HSE06's largest.", "DD-PBE0": {"overlap_of_the_atoms'_spins": 0.98, "shells_with_the_same_sign_of_a": "7 of 7", "same_strongest_shell": true, "mean_change_in_the_largest_principal_value_percent": 6}, "r²SCAN": {"overlap_of_the_atoms'_spins": 0.93, "shells_with_the_same_sign_of_a": "7 of 7", "same_strongest_shell": true, "mean_change_in_the_largest_principal_value_percent": 14}, "PBEsol": {"overlap_of_the_atoms'_spins": 0.85, "shells_with_the_same_sign_of_a": "7 of 7", "same_strongest_shell": false, "mean_change_in_the_largest_principal_value_percent": 27}}, "host_crystal": {"space_group": "R-3c", "primitive_cell_Å": ["-4.7596 0.0000 0.0000", "2.3798 -4.1219 0.0000", "-2.3798 1.3740 4.3321"], "supercell_matrix": [[-2, -3, -1], [0, 2, -1], [3, 0, -1]], "nearest_image_Å": 12.7}, "run_times": ["a rough start in PBEsol or PBEsol+U, an HSE06 relaxation, and the couplings in HSE06 and then in the three other methods, in VASP (190 atoms): 6,788 s on 16 vCPUs (AMD EPYC)."]}